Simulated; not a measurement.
{"formula": "Rb3Y2(BO3)3", "space_group": "Pna2_1", "property": "refractive index and optical absorption", "method": {"name": "r²SCAN by independent particles, moved to HSE06's gap, without excitons, local fields, phonons or spin–orbit coupling", "program": "dft", "known_error": "In our tests on 54 crystals with direct gaps over 1.2 eV, it missed the refractive index measured below the gap by 3% on average, while Abbe numbers were about a quarter too high, and absorption near the edge was often only half the measured."}, "notes": ["The remaining notes are on the crystal's structure and ground state.", "The gap in r²SCAN is typically 20 to 30% too narrow, by our tests."], "values": {"refractive_index_at_long_wavelengths": 1.66, "electronic_permittivity": 2.77, "refractive_index_at_589_nm": 1.68, "refractive_index_at_589_nm_by_polarisation": {"along a": 1.68, "along b": 1.7, "along c": 1.67}, "birefringence_at_long_wavelengths": 0.026, "birefringence_at_589_nm": 0.027, "abbe_number": 58, "onset_of_direct_absorption_at_1_per_μm_eV": 6.63, "onset_above_band_gap_eV": 0.67, "onset_of_direct_absorption_at_10_per_μm_eV": 7.26, "direct_absorption_at_589_nm_per_μm": 0, "efficiency_of_an_ideal_solar_cell_0.5_μm_thick_by_direct_absorption_percent": 0.0}, "structure": {"cell": {"a": 8.701, "b": 9.59, "c": 12.225}, "sites": [["Rb", "4a", 0.0948, 0.1955, 0], ["Rb", "4a", 0.147, 0.3581, 0.3499], ["Rb", "4a", 0.2044, 0.5332, 0.0133], ["Y", "4a", 0.0096, 0.0083, 0.2623], ["Y", "4a", 0.1432, 0.3863, 0.6948], ["B", "4a", 0.0358, 0.848, 0.0285], ["B", "4a", 0.1361, 0.675, 0.6859], ["B", "4a", 0.1686, 0.6964, 0.305], ["O", "4a", 0.0244, 0.9045, 0.9253], ["O", "4a", 0.0392, 0.2726, 0.5554], ["O", "4a", 0.0385, 0.6212, 0.3203], ["O", "4a", 0.0443, 0.5875, 0.6257], ["O", "4a", 0.1174, 0.8179, 0.6839], ["O", "4a", 0.1204, 0.9183, 0.107], ["O", "4a", 0.1738, 0.8377, 0.3325], ["O", "4a", 0.197, 0.1413, 0.7596], ["O", "4a", 0.2476, 0.6103, 0.7514]], "relaxed_in": "r²SCAN", "starting_structure": "a measured one from the Crystallography Open Database"}, "ground_state": {"method": "r²SCAN", "program": "dft", "energy_above_hull_meV_per_atom": 0, "magnetic_order": "none"}, "notes_on_the_results": {"notes": ["Every transition is moved up by 1.04 eV, which makes the least direct gap 6.01 eV, as in HSE06. The band gap in HSE06 is 5.96 eV, and without phonons nothing is absorbed between the two.", "The transition across r²SCAN's least direct gap, at Γ, is forbidden or nearly so: its Kane energy 2|p|²/m is under 0.01 eV. The first transition at that point whose mean Kane energy is 1 eV or more lies 0.79 eV higher.", "Direct absorption that is under 1 per μm, but can still matter in a thick piece, begins at the least direct gap of 6.01 eV.", "Some polarisation reaches 1 per μm at 6.61 eV, and at 6.72 eV all of them do, a spread of 0.11 eV. By axis, it is first reached at 6.72 eV along a, 6.61 eV along b and 6.63 eV along c.", "Up to 13 eV, the mean ε₂, smoothed by 0.1 eV, has peaks of 2.9 at 9.0 eV and 2.9 at 9.9 eV.", "The onsets share the error of HSE06's gap. In our tests on crystals other than halides to which it gave 4 to 6 eV, HSE06 missed 14 measured band gaps by 0.4 eV on average, nearly always too narrow, and 28 edges of absorption by as much, either way."]}, "run_times": {"this_property": ["HSE06 single point with band energies (68 atoms, 4 k-points, bands at 4 k-points): 39 s on 32 vCPUs (AMD EPYC).", "r²SCAN single point with independent-particle optics (68 atoms, 24 k-points, 476 bands, k·p interpolation between the k-points): 1.8 min on 16 vCPUs (AMD EPYC).", "r²SCAN single point with independent-particle optics (68 atoms, 24 k-points, 1 k-point for the optics, 171 empty bands): 2.3 min on 16 vCPUs (AMD EPYC).", "Together these used 86 vCPU-minutes."]}}